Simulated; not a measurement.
{"formula": "Ba3OTe2", "space_group": "Pnma", "property": "refractive index and optical absorption", "method": {"name": "r²SCAN+rVV10 by independent particles, moved to HSE06's gap, without excitons, local fields, phonons or spin–orbit coupling", "program": "dft", "known_error": "In our tests on 54 crystals with direct gaps over 1.2 eV, it missed the refractive index measured below the gap by 3% on average, while Abbe numbers were about a quarter too high, and absorption near the edge was often only half the measured."}, "notes": ["If p, d or f levels of Te form a band edge, spin–orbit coupling mixes them, which can brighten a weak or forbidden transition, though not one that parity forbids, and can shrink the spread between polarisations.", "The onsets share the error of HSE06's gap. In our tests on 150 semiconductors to which it gave 1 to 4 eV, HSE06 missed the measured gap by 0.3 eV on average, and was up to about 1 eV too narrow in ionic ones.", "The remaining notes are on the crystal's structure and ground state.", "The gap in r²SCAN+rVV10 is typically 20 to 30% too narrow, by our tests.", "With spin–orbit coupling a gap in r²SCAN+rVV10 is usually too narrow, so it needn't be nearer the real one than the gap without."], "caution": "Some of these results are doubtful; see the notes after them.", "values": {"refractive_index_at_long_wavelengths": 2.23, "electronic_permittivity": 4.98, "refractive_index_at_589_nm": 2.38, "refractive_index_at_589_nm_by_polarisation": {"along a": 2.37, "along b": 2.39, "along c": 2.39}, "birefringence_at_long_wavelengths": 0.024, "birefringence_at_589_nm": 0.026, "abbe_number": null, "onset_of_direct_absorption_at_1_per_μm_eV": 2.58, "onset_above_band_gap_eV": 0.11, "onset_of_direct_absorption_at_10_per_μm_eV": 3.67, "direct_absorption_at_589_nm_per_μm": 0, "efficiency_of_an_ideal_solar_cell_0.5_μm_thick_by_direct_absorption_percent": 9.7}, "structure": {"cell": {"a": 9.733, "b": 4.755, "c": 18.842}, "sites": [["Ba", "4c", 0.0188, 0.25, 0.1045], ["Ba", "4c", 0.1441, 0.25, 0.573], ["Ba", "4c", 0.3225, 0.25, 0.7631], ["O", "4c", 0.3669, 0.25, 0.6333], ["Te", "4c", 0.249, 0.25, 0.9523], ["Te", "4c", 0.4201, 0.25, 0.2118]], "relaxed_in": "r²SCAN+rVV10", "starting_structure": "a calculated one from the Alexandria database"}, "ground_state": {"method": "r²SCAN+rVV10", "program": "dft", "energy_above_hull_meV_per_atom": 47, "magnetic_order": "none"}, "notes_on_the_results": {"notes": ["Every transition is moved up by 0.43 eV, which makes the least direct gap 2.46 eV, as in HSE06. That is also its band gap.", "The transition across r²SCAN+rVV10's least direct gap, at Γ, is forbidden or nearly so: its Kane energy 2|p|²/m is under 0.01 eV. The first transition at that point whose mean Kane energy is 1 eV or more lies 0.08 eV higher.", "Some polarisation reaches 1 per μm at 2.54 eV, and at 3.16 eV all of them do, a spread of 0.62 eV. By axis, it is first reached at 2.83 eV along a, 2.54 eV along b and 3.16 eV along c.", "Up to 9 eV, the mean ε₂, smoothed by 0.1 eV, has a peak of 6.9 at 5.5 eV.", "The mean index rises by 0.1815 from 656 to 486 nm, for an Abbe number of 7.6, which doesn't count, since the crystal absorbs at or near those wavelengths.", "Sunlight (AM1.5G) offers 6.7 mA/cm² above the band gap of 2.46 eV, of which a film 500 nm thick on a mirror, with no reflection at its front, absorbs 4.9. With only the radiative loss of a perfect absorber with that gap, a film's efficiency would be 9.7%.", "Spin–orbit coupling, which is left out, narrows the least direct gap by 0.17 eV, and may move the onsets by as much.", "The remaining notes are on the crystal's structure and ground state.", "The ground state's band edges weren't searched for again with spin–orbit coupling, so its gap with that may be too wide."]}, "run_times": {"this_property": ["HSE06 single point with band energies (24 atoms, 8 k-points, bands at 2 k-points): 28 s on 32 vCPUs (Intel Xeon).", "r²SCAN+rVV10 single point with independent-particle optics (24 atoms, 20 k-points, 10-point k-mesh for the optics, 343 bands, k·p interpolation between the k-points): 3.8 min on 4 vCPUs (AMD EPYC).", "r²SCAN+rVV10 single point with independent-particle optics (24 atoms, 20 k-points, 1 k-point for the optics, 110 empty bands): 37 s on 16 vCPUs (AMD EPYC).", "Together these used 40 vCPU-minutes."]}}